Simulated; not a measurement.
{"material": "amorphous SiO₂/largely crystalline HfO₂ with an oxide layer of 50% W and 50% Yb, at 10.9×10¹⁴ cations/cm²", "family": "thinner and thicker dipole layers between amorphous silica and largely crystalline hafnia", "design": {"dopant": "Yb", "codopant": "W", "share": 50, "cations": 12}, "added_cations_1e14_per_cm2": {"W": 5.44, "Yb": 5.44}, "method": "Learned potentials made this structure. NEP89 quenched the two films, and PET-MAD relaxed them, and then, with every mass set to 25 u, melted the middle of the stack at 5000 K, held it at 3200 K for 4.5 ps, cooled it to 1400 K in 9 ps and then to 100 K, and relaxed it. r²SCAN in VASP at 420 eV (PAW, Γ point, dipole correction) then relaxed it for up to 12 steps, towards 0.12 eV/Å. Atoms tagged 0 stayed where the potentials put them, and those tagged 2 moved as one body. A threshold shift is the vacuum step of a blank, which is the same stack with a layer of HfO₂, less this stack's. The learned potential is poor for open 4f shells, so it melted Lu in place of Yb, and only the DFT relaxation tells the two apart. There Yb is trivalent, with its 4f electrons held in the core, so their levels are left out of the gap. Our DFT code has no PAW file of Eu, Gd or Yb with 4f in the core, so VASP calculated these cells. The undoped ones are our DFT code's. The blank's layer has as many cations as this one. What HSE06 adds to the blank is taken from a blank with eight. No cell was tested for whether bonds still join the silica to the hafnia.", "check_against_measurements": "At this dose the method failed its check. With La, Al and Y, mean shifts from the blank were 0.37 V off, where predicting no shift gives 0.29, though the three came out in the measured order. From the stack with no layer, which wasn't the check's zero, they were 0.20 V off. The measured values were interpolated or scaled from other doses, and the other elements and quantities are unchecked at this one. No measured shift was compared for W. No measured shift was compared for Yb.", "limits": "There is no silicon channel, gate metal or fixed charge, and the layer was put at the interface by hand. The potentials have no explicit long-range electrostatics. PET-MAD's energies favour large dipoles more than r²SCAN's do, so it probably exaggerates differences between layers. The slab's free faces can set its gap. The melt's height is fixed by an assumed volume for each oxide, which the added thickness mostly repeats.", "note": "This is one small glass. Its step scatters from glass to glass by 0.6 to 1.2 V, depending on the layer, so only the mean of many is a prediction. A state's shares are of its weight inside VASP's PAW spheres, and another division would give other shares.", "zero_of_the_shifts": "The blank only adds HfO₂ to HfO₂, which should shift nothing, yet its vacuum step lies 0.41 ± 0.05 V from that of the stack with no layer, for an unknown cause. So the zero of these shifts is unsure by about that much, and those from the blank were mostly more negative than the measured ones. This layer's mean shift is negative from the blank and positive from the stack with no layer, so the calculation doesn't show which way it moves a threshold.", "threshold_shift_of_all_cells_V": {"mean": -0.281, "standard_error": 0.092, "cells": 128, "mean_from_the_stack_with_no_layer": 0.129}, "r2SCAN": {"vacuum_step_hafnia_less_silica_eV": -0.662, "slab_gap_eV": 3.017, "highest_filled_state_shares": {"O": 0.87, "Si": 0.0, "Hf": 0.08, "Yb": 0.03, "W": 0.02}, "lowest_empty_state_shares": {"O": 0.21, "Si": 0.0, "Hf": 0.0, "Yb": 0.06, "W": 0.72}, "threshold_shift_V": -1.32, "largest_force_left_eV_per_angstrom": 0.142, "dopants": {"W": {"effective_coordination_number": 4.54, "oxygen_bond_angstrom": 1.841, "share_of_its_oxygens_on_Si": 0.04, "share_of_its_oxygens_on_Hf": 0.36}, "Yb": {"effective_coordination_number": 5.3, "oxygen_bond_angstrom": 2.186, "share_of_its_oxygens_on_Si": 0.29, "share_of_its_oxygens_on_Hf": 0.39}}, "Si_O_Si_bridges": 44, "oxygens_on_one_Si": 8, "O_O_bonds": 0}, "structure_from_the_learned_potentials": {"cell_angstrom": [10.5, 10.5, 32.0], "elements": "O O O O Si O Si O O O O O Si O O Si Si Si O Si Si O O O Si O Si O O Si O O O Si O O O O O Si Si O O Si O O O O O Si Si O O O O O O Si Si O Si O O O Si Si O O Si O O Si O O Hf Hf O O O O O O O O O Hf Hf O Hf O Hf Hf Hf Hf O O Hf O Hf O O O O O O O O Hf Hf O Hf Hf Hf O O O Hf O O O O O O Hf O Hf O O O O O O Hf Hf O O O Hf O O O O Hf Hf Yb W W O O Yb Yb O O O O O O O O O W O O Yb O O O Yb O O O W O O W O O O Yb O O O W", "tags": "101100001101111010111001000011101101111100010001011101000000111001010010112112121122211212111222212212111212222211222221211211111212212111122212111111111111111111111111111111111111111", "positions_angstrom": [[4.922, 7.538, 10.592], [8.443, 6.073, 7.976], [7.3, 8.056, 11.247], [5.327, 9.822, 11.895], [9.724, 2.888, 8.457], [2.887, 0.908, 8.162], [4.263, 3.494, 7.129], [10.034, 6.24, 5.966], [0.868, 9.285, 10.186], [0.27, 0.583, 11.881], [4.219, 4.968, 6.463], [9.52, 6.741, 10.33], [3.353, 1.861, 9.421], [3.942, 5.133, 10.694], [0.829, 6.298, 12.563], [7.697, 0.242, 5.987], [0.535, 1.977, 10.948], [8.454, 5.959, 6.343], [6.888, 1.451, 11.504], [2.085, 7.165, 12.153], [3.046, 4.23, 14.794], [3.634, 6.554, 8.324], [2.22, 6.694, 6.16], [8.151, 3.798, 12.919], [1.938, 1.7, 7.075], [7.77, 4.581, 5.752], [6.352, 8.117, 6.246], [4.83, 7.526, 6.102], [7.753, 4.902, 10.435], [5.83, 0.456, 10.855], [5.905, 5.188, 12.367], [3.028, 2.708, 6.373], [8.914, 8.921, 9.213], [8.918, 5.525, 9.432], [8.655, 2.882, 7.27], [9.746, 1.933, 9.857], [5.723, 7.758, 13.329], [3.372, 5.678, 15.529], [2.029, 2.087, 10.382], [7.465, 4.986, 12.071], [7.491, 9.409, 8.63], [9.236, 10.458, 5.543], [0.541, 7.594, 8.061], [0.55, 9.465, 11.753], [6.641, 9.567, 5.514], [3.904, 3.24, 8.722], [10.012, 4.357, 9.092], [6.522, 10.08, 9.699], [6.643, 8.289, 7.829], [3.752, 6.606, 9.947], [4.279, 5.189, 12.284], [1.778, 8.758, 12.538], [7.672, 0.173, 7.621], [9.662, 8.711, 12.155], [0.144, 10.117, 7.828], [0.609, 8.67, 5.66], [5.844, 3.1, 6.958], [0.024, 8.908, 8.909], [0.727, 7.261, 6.46], [7.322, 1.73, 5.435], [8.759, 7.498, 11.579], [3.759, 4.052, 13.312], [2.341, 7.133, 10.543], [1.306, 0.767, 5.903], [0.179, 10.134, 6.198], [5.769, 8.262, 11.822], [0.671, 2.4, 7.876], [8.454, 6.235, 12.603], [3.73, 6.478, 6.727], [7.495, 7.1, 5.7], [4.513, 1.22, 10.297], [7.357, 3.101, 6.341], [2.229, 0.234, 17.516], [0.025, 5.456, 22.854], [7.449, 7.088, 26.137], [3.661, 1.952, 21.16], [8.046, 3.8, 17.779], [8.597, 1.839, 26.565], [2.337, 9.045, 22.46], [8.923, 3.59, 24.752], [0.756, 9.053, 18.767], [5.021, 8.885, 22.889], [3.346, 5.335, 26.563], [0.949, 3.586, 24.559], [0.91, 8.838, 26.518], [1.114, 0.138, 22.412], [6.495, 3.636, 22.355], [8.598, 8.837, 26.565], [0.991, 3.541, 22.333], [6.197, 3.591, 24.552], [6.284, 0.146, 22.423], [9.032, 1.774, 21.12], [1.417, 7.271, 22.514], [7.449, 3.589, 26.139], [3.352, 8.842, 26.562], [6.156, 8.84, 26.506], [4.788, 8.841, 25.032], [7.55, 5.599, 22.468], [10.04, 8.839, 25.043], [3.352, 1.839, 26.561], [8.678, 8.491, 15.333], [3.668, 3.589, 24.744], [4.85, 0.272, 21.034], [6.893, 5.702, 15.124], [10.271, 8.636, 22.977], [3.673, 7.089, 24.752], [8.308, 7.076, 20.235], [4.788, 1.841, 25.032], [7.452, 0.088, 26.138], [0.908, 1.84, 26.52], [10.04, 1.84, 25.044], [2.202, 3.587, 26.142], [9.975, 7.514, 19.065], [3.367, 8.302, 18.696], [8.921, 7.092, 24.747], [6.152, 5.34, 26.509], [2.202, 7.089, 26.143], [6.199, 7.087, 24.55], [0.951, 7.092, 24.558], [2.708, 4.007, 21.387], [3.672, 0.092, 24.745], [5.03, 1.919, 22.894], [6.57, 1.649, 18.889], [2.206, 0.088, 26.144], [10.208, 1.838, 22.93], [4.138, 5.323, 20.626], [2.246, 1.828, 22.61], [2.265, 0.367, 20.501], [10.306, 0.109, 20.944], [0.904, 5.343, 26.51], [2.928, 6.749, 21.37], [8.594, 5.342, 26.562], [4.786, 5.338, 25.034], [8.976, 7.07, 22.104], [6.156, 1.842, 26.506], [0.215, 7.248, 20.934], [7.552, 8.449, 22.476], [6.045, 7.126, 22.478], [3.197, 2.319, 19.048], [8.925, 0.089, 24.752], [0.95, 0.088, 24.563], [6.2, 0.088, 24.552], [0.696, 0.439, 19.065], [10.036, 5.342, 25.038], [3.736, 8.926, 20.775], [8.063, 6.734, 15.93], [2.602, 8.991, 17.234], [5.01, 5.283, 22.752], [5.276, 7.251, 20.618], [4.951, 7.173, 15.143], [6.685, 7.382, 18.827], [0.076, 2.999, 20.705], [6.151, 5.306, 19.323], [3.574, 3.115, 15.856], [5.154, 3.434, 20.783], [5.291, 3.471, 17.701], [7.532, 1.854, 22.603], [9.197, 1.103, 19.024], [9.658, 5.919, 15.275], [1.423, 4.262, 14.632], [6.749, 3.609, 18.857], [0.042, 3.04, 12.045], [8.708, 0.747, 14.308], [10.287, 4.782, 13.402], [3.517, 5.1, 18.708], [0.478, 6.138, 18.283], [7.71, 3.366, 20.577], [8.609, 1.81, 12.472], [1.416, 7.949, 16.376], [6.465, 7.656, 16.614], [3.468, 6.553, 12.832], [7.436, 0.027, 18.921], [3.916, 8.86, 16.031], [8.433, 6.442, 17.648], [3.335, 3.538, 17.755], [1.632, 3.874, 17.352], [5.996, 9.463, 18.987], [8.494, 9.024, 18.42], [1.105, 5.786, 16.392], [7.412, 0.297, 16.814], [7.609, 0.078, 20.789], [10.216, 0.2, 16.652], [8.771, 10.279, 15.811]]}, "structure_after_r2SCAN": {"cell_angstrom": [10.5, 10.5, 32.0], "elements": "O O O O Si O Si O O O O O Si O O Si Si Si O Si Si O O O Si O Si O O Si O O O Si O O O O O Si Si O O Si O O O O O Si Si O O O O O O Si Si O Si O O O Si Si O O Si O O Si O O Hf Hf O O O O O O O O O Hf Hf O Hf O Hf Hf Hf Hf O O Hf O Hf O O O O O O O O Hf Hf O Hf Hf Hf O O O Hf O O O O O O Hf O Hf O O O O O O Hf Hf O O O Hf O O O O Hf Hf Yb W W O O Yb Yb O O O O O O O O O W O O Yb O O O Yb O O O W O O W O O O Yb O O O W", "tags": "101100001101111010111001000011101101111100010001011101000000111001010010112112121122211212111222212212111212222211222221211211111212212111122212111111111111111111111111111111111111111", "positions_angstrom": [[4.922, 7.502, 10.59], [8.443, 6.073, 7.976], [7.306, 8.053, 11.254], [5.32, 9.785, 11.893], [9.724, 2.888, 8.457], [2.887, 0.908, 8.162], [4.263, 3.494, 7.129], [10.034, 6.24, 5.966], [0.882, 9.235, 10.187], [0.29, 0.525, 11.844], [4.219, 4.968, 6.463], [9.509, 6.733, 10.328], [3.35, 1.858, 9.422], [3.927, 5.092, 10.636], [0.822, 6.239, 12.582], [7.697, 0.242, 5.987], [0.538, 1.924, 10.93], [8.454, 5.959, 6.343], [6.853, 1.451, 11.446], [2.085, 7.095, 12.18], [3.049, 3.953, 14.678], [3.634, 6.554, 8.324], [2.22, 6.694, 6.16], [8.161, 3.733, 12.862], [1.938, 1.7, 7.075], [7.77, 4.581, 5.752], [6.352, 8.117, 6.246], [4.83, 7.526, 6.102], [7.744, 4.879, 10.41], [5.8, 0.422, 10.849], [5.885, 5.103, 12.307], [3.028, 2.708, 6.373], [8.915, 8.927, 9.211], [8.911, 5.52, 9.432], [8.655, 2.882, 7.27], [9.74, 1.905, 9.837], [5.723, 7.681, 13.311], [3.399, 5.358, 15.479], [2.023, 2.088, 10.361], [7.454, 4.928, 12.052], [7.491, 9.409, 8.63], [9.236, 10.458, 5.543], [0.541, 7.594, 8.061], [0.571, 9.407, 11.761], [6.641, 9.567, 5.514], [3.904, 3.24, 8.722], [10.012, 4.357, 9.092], [6.499, 10.052, 9.691], [6.643, 8.289, 7.829], [3.746, 6.585, 9.943], [4.265, 5.08, 12.224], [1.791, 8.694, 12.557], [7.672, 0.173, 7.621], [9.68, 8.662, 12.16], [0.144, 10.117, 7.828], [0.609, 8.67, 5.66], [5.844, 3.1, 6.958], [0.024, 8.908, 8.909], [0.727, 7.261, 6.46], [7.322, 1.73, 5.435], [8.751, 7.464, 11.595], [3.748, 3.889, 13.178], [2.34, 7.084, 10.568], [1.306, 0.767, 5.903], [0.179, 10.134, 6.198], [5.766, 8.223, 11.823], [0.671, 2.4, 7.876], [8.435, 6.182, 12.59], [3.73, 6.478, 6.727], [7.495, 7.1, 5.7], [4.483, 1.182, 10.296], [7.357, 3.101, 6.341], [2.144, -0.045, 17.376], [0.113, 5.064, 22.681], [7.534, 6.703, 25.959], [3.72, 1.569, 21.008], [8.099, 3.454, 17.655], [8.681, 1.453, 26.387], [2.359, 8.654, 22.254], [9.008, 3.205, 24.574], [0.733, 8.731, 18.595], [5.071, 8.496, 22.728], [3.431, 4.95, 26.385], [1.034, 3.2, 24.381], [0.995, 8.453, 26.34], [1.164, -0.25, 22.244], [6.558, 3.255, 22.197], [8.683, 8.451, 26.387], [1.058, 3.14, 22.156], [6.282, 3.205, 24.375], [6.334, -0.234, 22.265], [9.067, 1.394, 20.984], [1.448, 6.877, 22.334], [7.534, 3.203, 25.961], [3.437, 8.457, 26.384], [6.241, 8.455, 26.328], [4.873, 8.455, 24.854], [7.606, 5.232, 22.305], [10.125, 8.454, 24.865], [3.436, 1.454, 26.383], [8.561, 8.164, 15.117], [3.753, 3.203, 24.566], [4.877, -0.115, 20.911], [6.843, 5.402, 14.967], [10.327, 8.254, 22.821], [3.757, 6.704, 24.574], [8.308, 6.756, 20.101], [4.873, 1.455, 24.854], [7.537, -0.298, 25.96], [0.992, 1.455, 26.342], [10.124, 1.454, 24.866], [2.286, 3.202, 25.964], [9.962, 7.172, 18.933], [3.332, 7.976, 18.528], [9.006, 6.706, 24.569], [6.236, 4.954, 26.331], [2.286, 6.703, 25.965], [6.283, 6.702, 24.373], [1.036, 6.706, 24.38], [2.767, 3.6, 21.22], [3.756, -0.294, 24.567], [5.095, 1.545, 22.729], [6.559, 1.31, 18.783], [2.291, -0.297, 25.966], [10.264, 1.46, 22.766], [4.181, 4.932, 20.488], [2.302, 1.442, 22.449], [2.288, 0.007, 20.347], [10.318, -0.277, 20.807], [0.989, 4.958, 26.332], [2.964, 6.348, 21.222], [8.679, 4.956, 26.384], [4.87, 4.953, 24.856], [9.007, 6.709, 21.95], [6.24, 1.456, 26.328], [0.228, 6.902, 20.773], [7.59, 8.08, 22.328], [6.087, 6.754, 22.316], [3.314, 1.938, 18.888], [9.009, -0.297, 24.575], [1.035, -0.298, 24.385], [6.284, -0.297, 24.374], [0.71, 0.113, 18.965], [10.12, 4.957, 24.86], [3.777, 8.548, 20.614], [8.008, 6.425, 15.808], [2.513, 8.695, 17.101], [5.078, 4.906, 22.578], [5.292, 6.892, 20.471], [4.894, 6.932, 15.045], [6.683, 7.025, 18.709], [0.157, 2.555, 20.534], [6.168, 4.939, 19.231], [3.593, 2.772, 15.652], [5.213, 3.047, 20.641], [5.356, 3.164, 17.496], [7.584, 1.473, 22.456], [9.215, 0.727, 18.866], [9.646, 5.624, 15.238], [1.427, 4.039, 14.502], [6.784, 3.247, 18.724], [0.035, 2.976, 12.019], [8.58, 0.495, 14.094], [10.28, 4.678, 13.35], [3.553, 4.723, 18.58], [0.42, 5.753, 18.195], [7.777, 3.005, 20.444], [8.593, 1.738, 12.393], [1.362, 7.597, 16.239], [6.412, 7.338, 16.514], [3.471, 6.435, 12.838], [7.445, -0.329, 18.759], [3.827, 8.603, 15.874], [8.388, 6.116, 17.535], [3.404, 3.17, 17.594], [1.679, 3.489, 17.214], [5.988, 9.113, 18.861], [8.478, 8.665, 18.264], [1.117, 5.434, 16.344], [7.378, -0.006, 16.681], [7.636, -0.277, 20.638], [10.159, -0.164, 16.361], [8.67, 9.971, 15.573]]}, "run_times": ["melt and quench of 2 cells with the learned potential PET-MAD, 64 runs (183 atoms): 2,363 to 5,221 s each on 4 vCPUs (AMD EPYC, Intel Xeon).", "r²SCAN relaxation in VASP, 128 runs (183 atoms): 1,918 to 6,652 s each on 16 vCPUs (AMD EPYC, Intel Xeon).", "HSE06 single point in VASP, 4 runs (183 atoms): 1,917 to 3,871 s each on 16 vCPUs (AMD EPYC)."]}